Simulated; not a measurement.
{"material": "amorphous Mo₇₂B₂₈", "nominal_atomic_percent": {"B": 28.0, "Mo": 72.0}, "how_its_cells_were_made": "The learned potential PET-MAD-S 1.6 cooled 6 melts of about 100 atoms (starting temperature 3700 to 4100 K) at 100 to 110 K/ps, with its pressure corrected to DFT's, to 45% of their starting temperature, and then to 300 K in a few ps. VASP, in r²SCAN at one k-point, without spin, then relaxed each glass's atoms and volume at 0 K. So fast a quench leaves more disorder than a real glass has, and the composition may really crystallise or unmix.", "cell": "Number 3 of 6. One cell's values scatter about the glass's.", "atoms_in_the_cell": {"B": 28, "Mo": 72}, "structure": {"method": "A learned potential's quench, relaxed in r²SCAN by VASP.", "cubic_cell_side_angstrom": 10.971, "positions_angstrom": {"B": [[1.07, 6.68, 3.98], [6.13, 6.29, 0.71], [7.81, 8.85, 2.06], [4.7, 10.05, 2.93], [5.89, 1.37, 6.47], [8.84, 5.26, 9.85], [1.03, 9.29, 0.74], [7.54, 2.29, 6.92], [7.75, 1.37, 3.64], [8.55, 4.37, 4.64], [10.46, 9.37, 5.24], [9.18, 8.88, 9.65], [5.32, 5.35, 10.45], [8.74, 10.45, 8.97], [8.53, 1.01, 10.05], [10.82, 2.77, 2.06], [9.72, 3.36, 7.28], [2.33, 2.03, 2.5], [3.85, 1.5, 10.46], [10.23, 1.58, 3.28], [5.84, 3.87, 9.73], [0.61, 1.88, 9.3], [7.54, 6.88, 6.97], [1.79, 4.79, 7.89], [1.32, 9.18, 8.73], [3.79, 4.69, 2.21], [1.66, 4.99, 4.38], [5.46, 6.95, 4.15]], "Mo": [[0.73, 0.37, 2.02], [7.62, 6.32, 4.79], [4.0, 8.78, 4.62], [6.18, 1.7, 10.65], [5.35, 7.68, 9.9], [10.03, 5.45, 0.93], [7.32, 4.42, 0.41], [6.2, 2.45, 2.21], [4.9, 10.19, 10.53], [1.24, 7.02, 8.09], [3.45, 1.39, 6.08], [8.86, 1.09, 1.4], [5.24, 5.07, 5.71], [1.49, 0.25, 7.91], [2.57, 8.07, 10.34], [1.66, 2.34, 0.32], [3.86, 5.56, 8.55], [1.09, 7.05, 1.65], [4.31, 0.62, 8.36], [10.9, 7.51, 10.23], [2.74, 2.84, 8.85], [9.88, 9.04, 1.23], [8.07, 4.64, 6.8], [6.74, 5.75, 8.71], [3.79, 6.31, 0.77], [1.72, 9.37, 6.15], [9.41, 2.5, 5.25], [5.59, 8.19, 1.72], [5.65, 10.06, 6.49], [10.73, 4.39, 8.97], [6.64, 10.8, 2.09], [10.31, 9.38, 7.72], [6.72, 8.89, 4.09], [2.95, 4.0, 6.07], [6.66, 3.04, 4.9], [6.95, 0.63, 8.39], [8.52, 3.46, 2.61], [10.57, 10.78, 10.28], [3.08, 9.13, 1.75], [2.58, 6.66, 5.97], [0.14, 4.86, 6.19], [5.44, 3.2, 7.65], [1.78, 5.22, 10.32], [9.75, 7.74, 3.51], [1.03, 9.05, 3.48], [7.87, 6.56, 2.25], [3.86, 3.13, 3.68], [2.31, 10.78, 10.38], [0.86, 2.59, 7.01], [7.92, 0.33, 5.77], [9.72, 1.29, 8.02], [9.35, 6.87, 8.16], [0.2, 0.49, 5.29], [8.36, 8.73, 5.93], [7.98, 3.15, 9.03], [3.32, 6.45, 3.49], [9.23, 10.43, 3.53], [2.77, 0.2, 3.9], [9.94, 2.78, 10.82], [3.97, 0.87, 1.64], [7.54, 9.97, 10.84], [3.6, 8.87, 7.97], [1.72, 4.34, 2.0], [5.45, 0.65, 4.3], [10.81, 7.29, 5.79], [5.8, 5.06, 2.84], [5.46, 7.44, 6.56], [7.22, 8.72, 8.34], [4.24, 3.6, 0.37], [8.04, 7.22, 10.75], [1.05, 2.71, 4.15], [10.43, 5.1, 3.57]]}}, "density": {"method": "The volume that VASP's r²SCAN gave after the learned potential's quench.", "known_error": "Against 31 measured amorphous metals it was 3% high on average, and its root-mean-square error in a change was 9%.", "g_per_cm3": 9.07}, "resistivity": {"method": "Calculated by the Kubo–Greenwood formula, in r²SCAN without spin, by our plane-wave PAW DFT code, at 500 eV on a shifted 3×3×3 mesh. The formula's delta function is broadened to a half-width of 0.1 eV at 1/e of its height. The conductivity is averaged over the axes. The structure is VASP's relaxed one, with no thermal motion, so the temperature enters only by the Fermi function. Spin–orbit coupling, localisation beyond the cell, and a real sample's impurities, voids and surfaces are left out.", "known_error": "It narrowly missed our bar on 93 measured amorphous metals with under 40% of Mn, Fe and Co. It was about 10% low on average, and the root-mean-square error of the logarithm was 26% (32% among films), against 53% for one constant. By a split made afterwards, the 71 that are based on transition metals give 21% against 28%, with 83% of clearly different pairs in the right order, where our bar is 85%. All ten that measure over 300 µΩ cm came out at 0.4 to 0.7 of that. Only one of the 93 held nitrogen, and none was a boride or phosphide of an early transition metal.", "at_300_k_microohm_cm": 134.0, "at_other_broadenings_microohm_cm": {"0.05 eV": 141.0, "0.2 eV": 131.0, "0.4 eV": 128.0}, "notes_on_the_results": {"cautions": ["Among the checked alloys that were calculated at 100 to 200 µΩ cm, one constant did as well as this method (22%), so a small difference from another such alloy may not be real."]}}, "density_of_states": {"method": "Our sums over the same levels, in r²SCAN without spin, by our plane-wave PAW DFT code, each broadened by exp(−x²/s²) with s = 0.15 eV, and counting both spins.", "known_error": "It wasn't checked against measurements. A measured Sommerfeld coefficient is larger than the bare one, by the electrons' coupling to vibrations and spins.", "at_the_fermi_level_per_ev_and_atom": 0.56}, "run_times": ["r²SCAN ground state and Kubo–Greenwood sums in our DFT code (100 atoms): 162 s on 16 vCPUs (AMD EPYC)."]}